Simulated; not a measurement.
{"series": "A metal's adatom takes a ligand from the terrace and desorbs (the metal and its face: W on W(110); the element that it takes: Cl; the atoms of that element that it already has: 2; the atoms of that element on the cell's terrace: 4)", "what_changes": "its other ligands, which are O atoms", "about": "These values are gathered from the members' own records, and the series may have further members that aren't given here. A pair of members is compared in the methods that have both. The methods disagree on it if two put it in opposite orders, each by more than any stated margin, and it's otherwise too close to tell if one is within that margin. Signs are counted likewise. A percentage is null where the mean size is within the margin. Agreement between methods doesn't show that they're right.", "quantities": [{"quantity": "the barrier to the ligand's uptake, from the lowest earlier minimum, in eV", "methods_and_checks": ["Plane-wave PAW DFT on slabs in the DFT code, with no zero-point terms. A learned potential proposed the structures, r²SCAN+rVV10 converged them, and any other method is a single point on those. This sort of step hasn't been checked against measurements. In a related check of 14 measured bonds of H, O, Cl and I atoms to metals, r²SCAN+rVV10 overbound by a mean 12% (28% in the four with a halogen), where RPBE erred by 5%. RPBE has no dispersion term, so can put a state that dispersion binds, as it does a large adsorbed molecule, far too high. The methods' agreement is therefore also counted without it. Each member's path starts from just one arrangement. So a difference of several tenths of an eV, or as much as a barrier itself, may only reflect the side from which the ligand comes, or a missed path."], "members": [{"member": "0", "note": "Its own record lists a doubt.", "r²SCAN+rVV10": 1.25, "rev-vdW-DF2": 1.13, "RPBE": 0.84}, {"member": "1", "note": "Its own record lists a doubt. It counts from a form of the surface 0.11 eV below the prepared one. The barrier counts from before a move of 2.7 Å to the path's start, whose own saddle wasn't located. Its path ends 0.31 eV above the lowest adsorbed product found. ", "r²SCAN+rVV10": 0.78, "rev-vdW-DF2": 0.59, "RPBE": 0.7}], "agreement": {"margin": 0.03, "all methods but RPBE": {"on_each_member's_sign": {"agree": 2, "disagree": 0}, "on_each_pair's_order": {"agree": 1, "disagree": 0}}, "all methods": {"on_each_member's_sign": {"agree": 2, "disagree": 0}, "on_each_pair's_order": {"agree": 1, "disagree": 0}}, "rev-vdW-DF2 against r²SCAN+rVV10": {"on_each_member's_sign": {"agree": 2, "disagree": 0}, "on_each_pair's_order": {"agree": 1, "disagree": 0}, "mean_difference": -0.155, "mean_absolute_difference_as_percent_of_the_mean_size": 15.3, "mean_absolute_difference_in_changes_between_members_as_percent_of_their_mean_size": 14.9}, "RPBE against r²SCAN+rVV10": {"on_each_member's_sign": {"agree": 2, "disagree": 0}, "on_each_pair's_order": {"agree": 1, "disagree": 0}, "mean_difference": -0.245, "mean_absolute_difference_as_percent_of_the_mean_size": 24.1, "mean_absolute_difference_in_changes_between_members_as_percent_of_their_mean_size": 70.2}}}, {"quantity": "the reaction energy of the ligand's uptake, to the lowest adsorbed product found, in eV", "methods_and_checks": ["Plane-wave PAW DFT on slabs in the DFT code, with no zero-point terms. A learned potential proposed the structures, r²SCAN+rVV10 converged them, and any other method is a single point on those. This sort of step hasn't been checked against measurements. In a related check of 14 measured bonds of H, O, Cl and I atoms to metals, r²SCAN+rVV10 overbound by a mean 12% (28% in the four with a halogen), where RPBE erred by 5%. RPBE has no dispersion term, so can put a state that dispersion binds, as it does a large adsorbed molecule, far too high. The methods' agreement is therefore also counted without it."], "members": [{"member": "0", "note": "Its own record lists a doubt.", "r²SCAN+rVV10": 0.93, "rev-vdW-DF2": 0.78, "RPBE": 0.45}, {"member": "1", "note": "Its own record lists a doubt. It counts from a form of the surface 0.11 eV below the prepared one.", "r²SCAN+rVV10": 0.46, "rev-vdW-DF2": 0.29, "RPBE": 0.16}], "agreement": {"margin": 0.03, "all methods but RPBE": {"on_each_member's_sign": {"agree": 2, "disagree": 0}, "on_each_pair's_order": {"agree": 1, "disagree": 0}}, "all methods": {"on_each_member's_sign": {"agree": 2, "disagree": 0}, "on_each_pair's_order": {"agree": 1, "disagree": 0}}, "rev-vdW-DF2 against r²SCAN+rVV10": {"on_each_member's_sign": {"agree": 2, "disagree": 0}, "on_each_pair's_order": {"agree": 1, "disagree": 0}, "mean_difference": -0.16, "mean_absolute_difference_as_percent_of_the_mean_size": 23.0, "mean_absolute_difference_in_changes_between_members_as_percent_of_their_mean_size": 4.3}, "RPBE against r²SCAN+rVV10": {"on_each_member's_sign": {"agree": 2, "disagree": 0}, "on_each_pair's_order": {"agree": 1, "disagree": 0}, "mean_difference": -0.39, "mean_absolute_difference_as_percent_of_the_mean_size": 56.1, "mean_absolute_difference_in_changes_between_members_as_percent_of_their_mean_size": 38.3}}}, {"quantity": "the desorption energy of the lowest adsorbed product found, in eV", "methods_and_checks": ["Plane-wave PAW DFT on slabs in the DFT code, with no zero-point terms. A learned potential proposed the structures, r²SCAN+rVV10 converged them, and any other method is a single point on those. This sort of step hasn't been checked against measurements. In a related check of 14 measured bonds of H, O, Cl and I atoms to metals, r²SCAN+rVV10 overbound by a mean 12% (28% in the four with a halogen), where RPBE erred by 5%. RPBE has no dispersion term, so can put a state that dispersion binds, as it does a large adsorbed molecule, far too high. The methods' agreement is therefore also counted without it."], "members": [{"member": "0", "note": "Its own record lists a doubt.", "r²SCAN+rVV10": 5.82, "rev-vdW-DF2": 5.81, "RPBE": 4.16}, {"member": "1", "note": "Its own record lists a doubt.", "r²SCAN+rVV10": 5.49, "rev-vdW-DF2": 5.16, "RPBE": 3.38}], "agreement": {"margin": 0.03, "all methods but RPBE": {"on_each_member's_sign": {"agree": 2, "disagree": 0}, "on_each_pair's_order": {"agree": 1, "disagree": 0}}, "all methods": {"on_each_member's_sign": {"agree": 2, "disagree": 0}, "on_each_pair's_order": {"agree": 1, "disagree": 0}}, "rev-vdW-DF2 against r²SCAN+rVV10": {"on_each_member's_sign": {"agree": 2, "disagree": 0}, "on_each_pair's_order": {"agree": 1, "disagree": 0}, "mean_difference": -0.17, "mean_absolute_difference_as_percent_of_the_mean_size": 3.0, "mean_absolute_difference_in_changes_between_members_as_percent_of_their_mean_size": 97.0}, "RPBE against r²SCAN+rVV10": {"on_each_member's_sign": {"agree": 2, "disagree": 0}, "on_each_pair's_order": {"agree": 1, "disagree": 0}, "mean_difference": -1.89, "mean_absolute_difference_as_percent_of_the_mean_size": 33.3, "mean_absolute_difference_in_changes_between_members_as_percent_of_their_mean_size": 136.4}}}, {"quantity": "the reaction energy, to the product in the gas, in eV", "methods_and_checks": ["Plane-wave PAW DFT on slabs in the DFT code, with no zero-point terms. A learned potential proposed the structures, r²SCAN+rVV10 converged them, and any other method is a single point on those. This sort of step hasn't been checked against measurements. In a related check of 14 measured bonds of H, O, Cl and I atoms to metals, r²SCAN+rVV10 overbound by a mean 12% (28% in the four with a halogen), where RPBE erred by 5%. RPBE has no dispersion term, so can put a state that dispersion binds, as it does a large adsorbed molecule, far too high. The methods' agreement is therefore also counted without it."], "members": [{"member": "0", "note": "Its own record lists a doubt.", "r²SCAN+rVV10": 6.75, "rev-vdW-DF2": 6.6, "RPBE": 4.61}, {"member": "1", "note": "Its own record lists a doubt. It counts from a form of the surface 0.11 eV below the prepared one.", "r²SCAN+rVV10": 5.96, "rev-vdW-DF2": 5.45, "RPBE": 3.54}], "agreement": {"margin": 0.03, "all methods but RPBE": {"on_each_member's_sign": {"agree": 2, "disagree": 0}, "on_each_pair's_order": {"agree": 1, "disagree": 0}}, "all methods": {"on_each_member's_sign": {"agree": 2, "disagree": 0}, "on_each_pair's_order": {"agree": 1, "disagree": 0}}, "rev-vdW-DF2 against r²SCAN+rVV10": {"on_each_member's_sign": {"agree": 2, "disagree": 0}, "on_each_pair's_order": {"agree": 1, "disagree": 0}, "mean_difference": -0.33, "mean_absolute_difference_as_percent_of_the_mean_size": 5.2, "mean_absolute_difference_in_changes_between_members_as_percent_of_their_mean_size": 45.6}, "RPBE against r²SCAN+rVV10": {"on_each_member's_sign": {"agree": 2, "disagree": 0}, "on_each_pair's_order": {"agree": 1, "disagree": 0}, "mean_difference": -2.28, "mean_absolute_difference_as_percent_of_the_mean_size": 35.9, "mean_absolute_difference_in_changes_between_members_as_percent_of_their_mean_size": 35.4}}}]}